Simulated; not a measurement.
{"formula": "MgF2", "space_group": "P4_2/mnm", "property": "a dopant's or impurity's charge states, levels and formation energy", "of": {"defect": "W on Mg's site"}, "series": ["Guests on Mg's site in MgF2 (P4_2/mnm)", "W on Mg's site in different crystals"], "results": {"r²SCAN": {"method": {"name": "r²SCAN supercell at one k-point, searched from several starting structures in PBEsol, corrected for its size, and set against HSE06's band edges, with the energies of the states that are stable or nearly so from a larger supercell of 192 atoms", "program": "VASP 6.6.1 for the supercells and the alignment of the band edges, and our DFT code for the host's permittivities, gap in HSE06 and competing phases, with our own scripts for the search, the relaxations and the size correction", "known_error": "As it's run here, against 33 measured levels of 4d and 5d metals on a site (21 in Si or Ge), this method was 0.18 eV off on average, or 14% of the gap (35% at worst), and mostly too high, where guessing mid-gap is 26% off. Any that it didn't find in the gap (5) count as at its edge. That passed our mark. The tests of the method as it's run here weren't blind: the calculation, and our rules for which values count, were refined after results on those cases had been seen, though nothing was fitted to them. Formation energies were checked only for 8 interstitial 3d metals in Si, and were 0.43 eV (16%) from measured ones on average, and mostly too low.", "formation_energies": "They are VASP's, all lowered by 0.23 eV, which is our DFT code's difference from it on single points at a charge of +1, each with its own elements. That is because VASP's PAW files here are lighter. At a charge of +4 the shifted energy still lies about 0.74 eV above our DFT code's."}, "values": {"host_band_gap_in_HSE06_eV": 9.47, "stable_charges": [4, 3, 2, 1, 0, -2], "further_charges_may_be_stable": true, "transition_levels": [{"charges": "+4/+3", "above_valence_band_eV": 0.34, "below_conduction_band_eV": 9.13}, {"charges": "+3/+2", "above_valence_band_eV": 1.53, "below_conduction_band_eV": 7.93}, {"charges": "+2/+1", "above_valence_band_eV": 3.56, "below_conduction_band_eV": 5.91}, {"charges": "+1/0", "above_valence_band_eV": 7.63, "below_conduction_band_eV": 1.84}, {"charges": "0/-2", "above_valence_band_eV": 9.17, "below_conduction_band_eV": 0.3}], "formation_energy_with_fermi_level_at_valence_band_top_eV": {"+4": -8.63, "+3": -8.3, "+2": -6.76, "+1": -3.2, "0": 4.43, "-1": 13.85, "-2": 22.77}, "formation_energy_with_fermi_level_in_mid_gap_eV": 1.53, "growth_for_these_energies": {"favours_the_defect": "most", "chemical_potentials_from_elements_at_0_K_eV": {"W": 0.0, "Mg": -4.76}, "in_equilibrium_with": ["elemental W", "solid WF₆ from the Materials Project"]}, "unpaired_electrons": {"+4": 0, "+3": 1, "+2": 2, "+1": 3, "0": 2, "-2": 4}}, "bader_charges": {"method": "Bader's partition of r²SCAN's density in our DFT code, on VASP's structures and spins, in units of e. They are usually much smaller than formal charges.", "by_the_cell's_charge": {"+4": {"guest": 3.55, "atom_that_it_replaces": 1.8, "nearest_neighbours": [{"element": "F", "count": 7, "mean_charge": -0.65, "in_the_perfect_crystal": -0.9}]}, "+3": {"guest": 3.16, "atom_that_it_replaces": 1.8, "nearest_neighbours": [{"element": "F", "count": 6, "mean_charge": -0.69, "in_the_perfect_crystal": -0.9}]}, "+2": {"guest": 2.71, "atom_that_it_replaces": 1.8, "nearest_neighbours": [{"element": "F", "count": 6, "mean_charge": -0.76, "in_the_perfect_crystal": -0.9}]}, "+1": {"guest": 2.19, "atom_that_it_replaces": 1.8, "nearest_neighbours": [{"element": "F", "count": 6, "mean_charge": -0.82, "in_the_perfect_crystal": -0.9}]}, "0": {"guest": 1.56, "atom_that_it_replaces": 1.8, "nearest_neighbours": [{"element": "F", "count": 6, "mean_charge": -0.85, "in_the_perfect_crystal": -0.9}]}, "−2": {"guest": 0.2, "atom_that_it_replaces": 1.8, "nearest_neighbours": [{"element": "F", "count": 2, "mean_charge": -0.86, "in_the_perfect_crystal": -0.9}]}}}, "second_code": {"method": "Our DFT code repeated the stable states in r²SCAN as single points on VASP's structures and spins, with its own PAW files and its own energies of the elements. It then searched each for a lower electronic state, with the spin free and the atoms held. The structures, the band edges, any change in a larger supercell and any hydrogen-like estimate are taken from the first calculation, so those aren't checked.", "levels_above_valence_band": {"(+4/+3)": {"VASP_eV": 0.34, "dft_eV": 0.58, "difference_as_percent_of_the_gap": 2.6}, "(+3/+2)": {"VASP_eV": 1.53, "dft_eV": 1.81, "difference_as_percent_of_the_gap": 2.9}, "(+2/+1)": {"VASP_eV": 3.56, "dft_eV": 3.79, "difference_as_percent_of_the_gap": 2.4}, "(+1/0)": {"VASP_eV": 7.63, "dft_eV": 7.76, "difference_as_percent_of_the_gap": 1.4}, "(0/−2)": {"VASP_eV": 9.17, "dft_eV": 9.12, "difference_as_percent_of_the_gap": -0.5}}, "formation_energy_from_the_elements_in_mid_gap": {"VASP_eV": 6.52, "dft_eV": 6.3, "difference_as_percent": -3.5}, "search_by_charge": {"+4": "It found no state more than 0.05 eV lower.", "+3": "It found no state more than 0.05 eV lower.", "+2": "It found no state more than 0.05 eV lower.", "+1": "It found no state more than 0.05 eV lower.", "0": "It found no state more than 0.05 eV lower.", "−2": "It found no state more than 0.05 eV lower."}}, "g0w0": {"method": "Our DFT code ran G₀W₀ from r²SCAN, without spin–orbit coupling, on the host's own cell, with a k-mesh of 5×3×3, and on the defect's closed shells, with the supercell's 78 sites and one k-point. A closed shell's quasiparticle gives the level with the atoms held, and our own code corrects that for the cell's size, taking its charge as a point. VASP's energy of the relaxation that follows is added where an electron leaves, and subtracted where one arrives. A level that takes several electrons at once is the mean of its steps. These levels weren't converged in the cell's size or checked against measurements, and a d or f level can depend strongly on the functional from which G₀W₀ starts.", "host's_gap_eV": 12.54, "levels": {"(+4/+3)": {"r²SCAN's_level_as_percent_of_HSE06's_gap": 4, "G₀W₀'s_level_above_its_valence_band_eV": 1.78, "as_percent_of_its_gap": 14, "steps": [{"from_charge": 4, "to_charge": 3, "G₀W₀'s_level_with_the_atoms_held_eV": 3.39, "r²SCAN's_relaxation_energy_eV": 1.46, "change_in_a_larger_supercell_eV": -0.15}]}}}}, "HSE06": {"method": {"name": "HSE06 supercell at one k-point, with the atoms relaxed from where r²SCAN left them after a search in PBEsol, and also from where the other hybrid did, and corrected for its size, with r²SCAN's changes of energy in a larger supercell of 192 atoms", "program": "Our DFT code, after the semilocal runs in VASP 6.6.1, with our own scripts for the search, the relaxations and the size correction", "known_error": "As it's run here, against 33 measured levels of 4d and 5d metals on a site (21 in Si or Ge), this method was 0.12 eV off on average, or 10% of the gap (32% at worst), and mostly too high, where guessing mid-gap is 26% off. Any that it didn't find in the gap (6) count as at its edge. That passed our mark. The tests of the method as it's run here weren't blind: the calculation, and our rules for which values count, were refined after results on those cases had been seen, though nothing was fitted to them."}, "values": {"host_band_gap_eV": 9.47, "stable_charges": [4, 3, 2, 1, 0, -2], "further_charges_may_be_stable": true, "transition_levels": [{"charges": "+4/+3", "above_valence_band_eV": 0.37, "below_conduction_band_eV": 9.1}, {"charges": "+3/+2", "above_valence_band_eV": 1.72, "below_conduction_band_eV": 7.75}, {"charges": "+2/+1", "above_valence_band_eV": 3.76, "below_conduction_band_eV": 5.7}, {"charges": "+1/0", "above_valence_band_eV": 7.81, "below_conduction_band_eV": 1.66}, {"charges": "0/-2", "above_valence_band_eV": 9.2, "below_conduction_band_eV": 0.27}], "capture_of_a_carrier": {"charge_before": 2, "captures": "electron", "zero_phonon_line_eV": 5.7, "relaxation_energy_eV": 1.63, "mean_phonon_energy_meV": 74, "huang_rhys_factor": 22.0, "classical_barrier_to_nonradiative_capture_eV": 2.54, "emission_peak_if_radiative_eV": 4.07, "emission_width_at_300_K_eV": 0.87}}}, "DD-RSH-CAM": {"method": {"name": "DD-RSH-CAM supercell at one k-point, with the atoms relaxed from where r²SCAN left them after a search in PBEsol, and also from where the other hybrid did, and corrected for its size, with r²SCAN's changes of energy in a larger supercell of 192 atoms", "program": "Our DFT code, after the semilocal runs in VASP 6.6.1, with our own scripts for the search, the relaxations and the size correction", "known_error": "As it's run here, against 31 measured levels of 4d and 5d metals on a site (21 in Si or Ge), this method was 0.17 eV off on average, or 13% of the gap (32% at worst), and mostly too high, where guessing mid-gap is 25% off. Any that it didn't find in the gap (6) count as at its edge. That passed our mark. It gave no value for 2 more. The tests of the method as it's run here weren't blind: the calculation, and our rules for which values count, were refined after results on those cases had been seen, though nothing was fitted to them."}, "values": {"host_band_gap_eV": 14.21, "stable_charges": [4, 3, 2, 1, 0, -2], "further_charges_may_be_stable": true, "transition_levels": [{"charges": "+4/+3", "above_valence_band_eV": 3.36, "below_conduction_band_eV": 10.85}, {"charges": "+3/+2", "above_valence_band_eV": 4.45, "below_conduction_band_eV": 9.77}, {"charges": "+2/+1", "above_valence_band_eV": 6.65, "below_conduction_band_eV": 7.57}, {"charges": "+1/0", "above_valence_band_eV": 11.16, "below_conduction_band_eV": 3.05}, {"charges": "0/-2", "above_valence_band_eV": 12.77, "below_conduction_band_eV": 1.44}], "capture_of_a_carrier": {"charge_before": 2, "captures": "electron", "zero_phonon_line_eV": 7.57, "relaxation_energy_eV": 1.83, "mean_phonon_energy_meV": 76, "huang_rhys_factor": 24.0, "classical_barrier_to_nonradiative_capture_eV": 4.49, "emission_peak_if_radiative_eV": 5.74, "emission_width_at_300_K_eV": 0.93}}}}, "formation_energy_from_the_elements_in_mid_gap": {"about": "The guest comes from its element at 0 K, and any atom that it replaces returns to its own, so no compound limits their chemical potentials. The Fermi level is in the middle of HSE06's gap, and each method has its own lowest charge there. The elements have r²SCAN's structures and magnetic orders in each method, but for weak moments and moves worth under 0.05 eV, and any change that r²SCAN found in a larger supercell is added in each. Unless it's noted otherwise, the r²SCAN and rev-vdW-DF2 values are VASP's, shifted by our DFT code's difference from it on single points in r²SCAN. The HSE06 value comes from the same code and supercells as its levels, with no dispersion forces. The rev-vdW-DF2 value comes from single points in VASP on r²SCAN's structures and spins, at each charge within 0.5 eV of the lowest in r²SCAN. HSE06's and rev-vdW-DF2's formation energies haven't been checked against measurements. HSE06's value rests on elemental W, and a hybrid is poorly suited to a metal with partly filled d bands. The shift of VASP's values is 0.23 eV downwards.", "r²SCAN": {"program": "VASP, shifted towards our DFT code", "charge": 1, "energy_eV": 6.3}, "HSE06": {"program": "our DFT code", "charge": 1, "energy_eV": 6.1, "by_charge_with_fermi_level_at_valence_band_top_eV": {"+4": -4.49, "+3": -4.12, "+2": -2.4, "+1": 1.36, "0": 9.17, "−2": 27.57}}, "rev-vdW-DF2": {"program": "VASP, shifted towards our DFT code", "charge": 1, "energy_eV": 6.85}, "agreement": {"on_the_sign": "they agree", "spread_eV": 0.75, "spread_as_percent_of_the_mean_size": 12}}, "explaining_quantities": {"about": "These are for the first supercell, and the charges that came out stable, except those whose energy is only an estimate. Each functional relaxes from the last one's structure, and stops once it's predicted to gain under 8 meV more (16 in r²SCAN, after its first step), so distances may be a few hundredths of an Å off its own minimum, or still the last one's. One k-point can split bonds that should be equal, by as much as 6% for a soft centre in a narrow gap, and so a splitting of that size doesn't show a real distortion. A guest's move off its site may be false too. Orbitals are Kohn–Sham ones at the supercell's one k-point, which misses the band edges, and count from that functional's own valence-band top with no correction for the cell's charge, so they aren't transition levels. The nearest atoms needn't all be bonded.", "host_band_edges_on_r²SCAN's_structure_with_the_mean_potentials_aligned": {"r²SCAN": {"valence_band_top_eV": 0.0, "conduction_band_bottom_eV": 8.05}, "HSE06": {"valence_band_top_eV": -1.13, "conduction_band_bottom_eV": 8.34}}, "host_static_permittivity_in_r²SCAN_principal_values": [4.6, 5.4, 5.4], "r²SCAN": {"moments_and_shares": "within VASP's atomic spheres", "nearest_atoms_of_the_replaced_atom_Å": {"F": [1.98, 1.98, 1.99, 1.99, 1.99, 1.99]}, "by_charge": {"+4": {"nearest_atoms_Å": {"F": [1.87, 1.89, 1.9, 1.9, 1.91, 1.91, 1.93]}, "guest_off_its_site_Å": 0.53, "largest_move_of_a_host_atom_Å": 1.07, "the_cell's_moment_μB": 0, "highest_filled_orbital": {"eV": -0.21, "percent_on_the_guest": 0}, "lowest_empty_orbital": {"eV": 1.59, "percent_on_the_guest": 76}}, "+3": {"nearest_atoms_Å": {"F": [1.86, 1.86, 1.93, 1.93, 1.93, 1.93]}, "guest_off_its_site_Å": 0.0, "largest_move_of_a_host_atom_Å": 0.22, "the_cell's_moment_μB": 1, "moment_on_the_guest_μB": 0.89, "highest_filled_orbital": {"eV": 0.9, "percent_on_the_guest": 79}, "lowest_empty_orbital": {"eV": 1.94, "percent_on_the_guest": 78}}, "+2": {"nearest_atoms_Å": {"F": [1.96, 1.97, 1.98, 1.98, 2.01, 2.01]}, "guest_off_its_site_Å": 0.01, "largest_move_of_a_host_atom_Å": 0.18, "the_cell's_moment_μB": 2, "moment_on_the_guest_μB": 1.78, "highest_filled_orbital": {"eV": 2.45, "percent_on_the_guest": 81}, "lowest_empty_orbital": {"eV": 3.11, "percent_on_the_guest": 82}}, "+1": {"nearest_atoms_Å": {"F": [2.05, 2.05, 2.06, 2.06, 2.07, 2.07]}, "guest_off_its_site_Å": 0.0, "largest_move_of_a_host_atom_Å": 0.12, "the_cell's_moment_μB": 3, "moment_on_the_guest_μB": 2.67, "highest_filled_orbital": {"eV": 3.93, "percent_on_the_guest": 86}, "lowest_empty_orbital": {"eV": 6.7, "percent_on_the_guest": 91}}, "0": {"nearest_atoms_Å": {"F": [2.09, 2.09, 2.16, 2.17, 2.18, 2.18]}, "guest_off_its_site_Å": 0.01, "largest_move_of_a_host_atom_Å": 0.22, "the_cell's_moment_μB": 2, "moment_on_the_guest_μB": 1.82, "highest_filled_orbital": {"eV": 7.03, "percent_on_the_guest": 92}, "lowest_empty_orbital": {"eV": 8.19, "percent_on_the_guest": 91}}, "-2": {"nearest_atoms_Å": {"F": [2.02, 2.12, 2.47, 2.51, 2.83], "Mg": [2.76]}, "guest_off_its_site_Å": 0.83, "largest_move_of_a_host_atom_Å": 2.01, "the_cell's_moment_μB": 4, "moment_on_the_guest_μB": 3.34, "highest_filled_orbital": {"eV": 6.19, "percent_on_the_guest": 89}, "lowest_empty_orbital": {"eV": 8.39, "percent_on_the_guest": 82}}}}, "HSE06": {"moments_and_shares": "Hirshfeld's and Voronoi's, in our DFT code", "nearest_atoms_of_the_replaced_atom_Å": {"F": [1.98, 1.98, 1.99, 1.99, 1.99, 1.99]}, "by_charge": {"+4": {"nearest_atoms_Å": {"F": [1.86, 1.87, 1.88, 1.89, 1.89, 1.89, 1.9]}, "guest_off_its_site_Å": 0.53, "largest_move_of_a_host_atom_Å": 1.12, "the_cell's_moment_μB": 0, "highest_filled_orbital": {"eV": -0.22, "percent_on_the_guest": 0}, "lowest_empty_orbital": {"eV": 3.54, "percent_on_the_guest": 62}}, "+3": {"nearest_atoms_Å": {"F": [1.85, 1.85, 1.91, 1.91, 1.92, 1.92]}, "guest_off_its_site_Å": 0.0, "largest_move_of_a_host_atom_Å": 0.23, "the_cell's_moment_μB": 1, "moment_on_the_guest_μB": 0.8, "highest_filled_orbital": {"eV": 1.48, "percent_on_the_guest": 64}, "lowest_empty_orbital": {"eV": 4.02, "percent_on_the_guest": 64}}, "+2": {"nearest_atoms_Å": {"F": [1.94, 1.95, 1.95, 1.96, 2.0, 2.0]}, "guest_off_its_site_Å": 0.0, "largest_move_of_a_host_atom_Å": 0.17, "the_cell's_moment_μB": 2, "moment_on_the_guest_μB": 1.62, "highest_filled_orbital": {"eV": 3.03, "percent_on_the_guest": 67}, "lowest_empty_orbital": {"eV": 5.29, "percent_on_the_guest": 67}}, "+1": {"nearest_atoms_Å": {"F": [2.04, 2.04, 2.05, 2.05, 2.06, 2.06]}, "guest_off_its_site_Å": 0.0, "largest_move_of_a_host_atom_Å": 0.12, "the_cell's_moment_μB": 3, "moment_on_the_guest_μB": 2.48, "highest_filled_orbital": {"eV": 4.49, "percent_on_the_guest": 70}, "lowest_empty_orbital": {"eV": 8.68, "percent_on_the_guest": 69}}, "0": {"nearest_atoms_Å": {"F": [2.08, 2.08, 2.15, 2.15, 2.16, 2.17]}, "guest_off_its_site_Å": 0.01, "largest_move_of_a_host_atom_Å": 0.2, "the_cell's_moment_μB": 2, "moment_on_the_guest_μB": 1.69, "highest_filled_orbital": {"eV": 7.78, "percent_on_the_guest": 70}, "lowest_empty_orbital": {"eV": 9.96, "percent_on_the_guest": 5}}, "-2": {"nearest_atoms_Å": {"F": [2.03, 2.15, 2.48, 2.52], "Mg": [2.78, 2.83]}, "guest_off_its_site_Å": 0.83, "largest_move_of_a_host_atom_Å": 2.03, "the_cell's_moment_μB": 4, "moment_on_the_guest_μB": 3.33, "highest_filled_orbital": {"eV": 6.69, "percent_on_the_guest": 72}, "lowest_empty_orbital": {"eV": 9.97, "percent_on_the_guest": 47}}}}, "DD-RSH-CAM": {"moments_and_shares": "Hirshfeld's and Voronoi's, in our DFT code", "nearest_atoms_of_the_replaced_atom_Å": {"F": [1.99, 1.99, 1.99, 1.99, 1.99, 1.99]}, "by_charge": {"+4": {"nearest_atoms_Å": {"F": [1.84, 1.84, 1.86, 1.86, 1.86, 1.86, 1.87]}, "guest_off_its_site_Å": 0.55, "largest_move_of_a_host_atom_Å": 1.15, "the_cell's_moment_μB": 0, "highest_filled_orbital": {"eV": -0.22, "percent_on_the_guest": 0}, "lowest_empty_orbital": {"eV": 8.44, "percent_on_the_guest": 63}}, "+3": {"nearest_atoms_Å": {"F": [1.83, 1.83, 1.88, 1.88, 1.89, 1.89]}, "guest_off_its_site_Å": 0.01, "largest_move_of_a_host_atom_Å": 0.23, "the_cell's_moment_μB": 1, "moment_on_the_guest_μB": 0.81, "highest_filled_orbital": {"eV": 1.96, "percent_on_the_guest": 64}, "lowest_empty_orbital": {"eV": 8.9, "percent_on_the_guest": 66}}, "+2": {"nearest_atoms_Å": {"F": [1.93, 1.93, 1.93, 1.93, 1.98, 1.98]}, "guest_off_its_site_Å": 0.0, "largest_move_of_a_host_atom_Å": 0.17, "the_cell's_moment_μB": 2, "moment_on_the_guest_μB": 1.65, "highest_filled_orbital": {"eV": 3.61, "percent_on_the_guest": 68}, "lowest_empty_orbital": {"eV": 10.35, "percent_on_the_guest": 68}}, "+1": {"nearest_atoms_Å": {"F": [2.04, 2.04, 2.04, 2.04, 2.05, 2.05]}, "guest_off_its_site_Å": 0.0, "largest_move_of_a_host_atom_Å": 0.12, "the_cell's_moment_μB": 3, "moment_on_the_guest_μB": 2.52, "highest_filled_orbital": {"eV": 5.23, "percent_on_the_guest": 72}, "lowest_empty_orbital": {"eV": 13.97, "percent_on_the_guest": 62}}, "0": {"nearest_atoms_Å": {"F": [2.07, 2.07, 2.09, 2.09, 2.52, 2.52]}, "guest_off_its_site_Å": 0.0, "largest_move_of_a_host_atom_Å": 0.54, "the_cell's_moment_μB": 4, "moment_on_the_guest_μB": 3.37, "highest_filled_orbital": {"eV": 7.78, "percent_on_the_guest": 70}, "lowest_empty_orbital": {"eV": 14.57, "percent_on_the_guest": 16}}, "-2": {"nearest_atoms_Å": {"F": [2.02, 2.14, 2.5, 2.52], "Mg": [2.83, 2.88]}, "guest_off_its_site_Å": 0.81, "largest_move_of_a_host_atom_Å": 2.0, "the_cell's_moment_μB": 4, "moment_on_the_guest_μB": 3.44, "highest_filled_orbital": {"eV": 8.77, "percent_on_the_guest": 35}, "lowest_empty_orbital": {"eV": 14.97, "percent_on_the_guest": 16}}}}}, "structure": {"host": {"relaxed_in": "r²SCAN", "relaxed_by": "our DFT code", "cell": {"a": 4.619, "c": 3.045}, "sites": [["Mg", "2a", 0, 0, 0], ["F", "4f", 0.303, 0.303, 0]], "starting_structure": "a measured one from the Crystallography Open Database"}, "defect_in_r²SCAN": {"supercell_vectors_Å": [[9.239, 0.0, -3.045], [0.0, 4.619, -9.134], [4.619, 9.239, 0.0]], "the_16_nearest_atoms_from_the_guest_by_charge_Å": {"+4": [["F", 1.17, 1.46, 0.01], ["F", -1.65, -0.92, 0.0], ["F", 0.8, -0.35, 1.69], ["F", 0.81, -0.33, -1.69], ["F", -0.97, 1.09, 1.22], ["F", -0.97, 1.08, -1.24], ["F", 0.56, -1.85, -0.02], ["F", 2.85, -0.96, -0.01], ["Mg", -0.3, 0.51, 3.28], ["Mg", -0.29, 0.51, -3.3], ["Mg", 2.38, -1.88, -1.7], ["Mg", 2.42, -1.87, 1.68], ["F", -1.61, -0.92, -2.95], ["F", -1.67, -0.89, 2.96], ["F", 1.1, 1.87, -3.03], ["F", -1.22, -3.21, 1.47]], "+3": [["F", 1.32, 1.31, -0.01], ["F", -1.32, -1.31, 0.0], ["F", 0.88, -0.87, 1.48], ["F", -0.88, 0.87, 1.48], ["F", 0.88, -0.86, -1.49], ["F", -0.88, 0.87, -1.48], ["Mg", 0.0, 0.0, 3.25], ["Mg", 0.0, 0.0, -3.26], ["F", -1.37, 3.12, 0.01], ["F", 1.37, -3.13, -0.02], ["F", 3.18, -1.37, -0.02], ["F", -3.18, 1.37, 0.02], ["F", 1.39, 1.38, 2.98], ["F", -1.39, -1.38, -2.98], ["F", -1.41, -1.37, 2.98], ["F", 1.41, 1.37, -2.99]], "+2": [["F", -1.39, -1.38, 0.01], ["F", 1.4, 1.39, 0.0], ["F", 0.88, -0.87, -1.54], ["F", -0.87, 0.88, 1.55], ["F", 0.89, -0.88, 1.57], ["F", -0.89, 0.89, -1.57], ["Mg", 0.0, 0.01, -3.22], ["Mg", 0.0, 0.0, 3.22], ["F", 1.37, -3.14, -0.01], ["F", -1.37, 3.15, 0.01], ["F", 3.17, -1.36, -0.01], ["F", -3.17, 1.37, 0.01], ["F", -1.39, -1.38, -3.01], ["F", 1.39, 1.39, 3.01], ["F", -1.41, -1.38, 3.02], ["F", 1.41, 1.39, -3.01]], "+1": [["F", 1.46, 1.44, 0.0], ["F", -1.46, -1.44, 0.01], ["F", 0.92, -0.91, -1.61], ["F", -0.91, 0.91, -1.61], ["F", -0.92, 0.91, 1.61], ["F", 0.91, -0.91, 1.61], ["Mg", 0.0, 0.0, -3.16], ["Mg", 0.0, 0.0, 3.16], ["F", -1.38, 3.16, 0.01], ["F", 1.38, -3.16, 0.0], ["F", -3.18, 1.37, 0.01], ["F", 3.19, -1.37, 0.0], ["F", -1.4, -1.4, -3.03], ["F", 1.4, 1.4, 3.03], ["F", 1.41, 1.39, -3.03], ["F", -1.41, -1.39, 3.04]], "0": [["F", -1.49, -1.47, -0.01], ["F", 1.49, 1.47, -0.01], ["F", 0.93, -0.91, 1.73], ["F", -0.93, 0.92, 1.73], ["F", -0.93, 0.91, -1.75], ["F", 0.92, -0.92, -1.74], ["Mg", 0.0, 0.0, 3.15], ["Mg", 0.0, 0.0, -3.17], ["F", 1.41, -3.21, -0.01], ["F", -1.41, 3.22, 0.0], ["F", 3.23, -1.4, -0.01], ["F", -3.23, 1.4, -0.01], ["Mg", 2.31, -2.3, 1.51], ["Mg", -2.31, 2.3, -1.53], ["Mg", -2.31, 2.3, 1.52], ["Mg", 2.31, -2.3, -1.54]], "-2": [["F", -0.68, 1.24, 1.44], ["F", 0.36, -1.44, -1.51], ["F", 0.24, -1.6, 1.87], ["F", -1.82, 0.29, -1.7], ["Mg", 1.64, 1.74, -1.37], ["F", -2.01, -1.98, 0.08], ["Mg", 1.59, 1.72, 1.6], ["Mg", -0.65, -0.53, -2.96], ["F", -2.35, -0.19, 2.1], ["Mg", -0.73, -0.51, 3.13], ["F", 0.74, 0.87, -3.06], ["F", 2.62, -1.97, 0.14], ["F", -2.09, 2.78, 0.05], ["F", 0.82, 0.8, 3.3], ["F", 3.14, 0.41, -1.5], ["F", 3.09, 0.38, 1.71]]}}}, "notes": {"on all the methods": ["Charges from +4 to −3 were calculated, in a supercell of 78 atoms whose images lie 9.7 Å apart. There, at one mean-value k-point, away from Γ, VASP relaxed 117 defect structures with PBEsol, and then, with r²SCAN, the best at each charge that the defect held. A relaxation stops, often at its first step in the second functional, once it is predicted to gain under 4 meV more in the first or 8 meV in the second (16 after its first step), and that gain is counted. One that runs out of steps may have up to 50 meV left. The size correction (after Kumagai and Oba) uses a static permittivity of 4.6 to 5.4 by axis. Of the structures in PBEsol, 60 began from random distortions, at charges of +4, +3, +2, +1, 0, −1 and −2, and four of these came to no usable end. Where PBEsol left other forms near the best there, the lowest few were relaxed in r²SCAN too. Last, seven in PBEsol began from the best structure of a nearby charge. That stage, with its finds carried to nearby charges, lowered the first supercell's own state by 0.12 eV at +4. Since the first supercell's size can decide between close structures, three more of them, at charges of +4 and +3, were relaxed in r²SCAN in a larger one too. No clearly lower state came of that.", "Only the nearest neighbours are listed, so longer bonds may be left out.", "Every value leaves out spin–orbit coupling, which in r²SCAN hardly changes the host's gap. It is strong in the 5d shell of W, so any level or spin that involves that shell is less sure.", "The host was relaxed with its symmetry kept. On a coarser k-mesh that both codes took, VASP's gap with the supercell's PAW files differs from our DFT code's in HSE06 by −0.035 eV (−0.4%), and in DD-RSH-CAM by −0.087 eV (−0.6%). The conduction-band bottom is set by our DFT code's gap, so depths below it from VASP's cells would change by as much against VASP's own.", "DD-RSH-CAM's share of exact exchange comes from the electronic permittivity in r²SCAN, and wasn't made self-consistent. Fitted to the screening in the random-phase approximation on r²SCAN's bands, its inverse range is 1.53 Å⁻¹.", "The search can still miss a lower structure. In 91 settled defects of a random sample, twelve further random starting structures at each charge that they held lowered the least energy at some Fermi level by over 0.1 eV in 11, in r²SCAN's first supercell. The median of those falls was 0.4 eV (17% of the gap), and the largest 1.9 eV. Counting unstable charges too, 27 of 424 states fell by over 0.1 eV. This record's values include no such further random structures.", "At a charge of +4, the stage with random starts replaced the search's earlier state, for a gain of under 0.5 eV. That earlier state may not have gone on to any larger supercell or hybrid, where it could be the lower. ", "To scale any error here, 0.1 eV is 1.1% of this crystal's gap in HSE06. The tests and other runs of ours that the methods' notes cite mostly used earlier builds of the programs."], "on r²SCAN": ["In r²SCAN the two codes differ on the level (+4/+3) by 0.24 eV, or 3% of the gap.", "In r²SCAN the two codes differ on the level (+3/+2) by 0.28 eV, or 3% of the gap.", "In r²SCAN the two codes differ on the level (+2/+1) by 0.23 eV, or 2% of the gap.", "Aligned by the mean electrostatic potential, HSE06's valence-band top lies 1.13 eV below r²SCAN's, and its conduction-band bottom 0.29 eV above r²SCAN's, whose gap is 8.05 eV with the supercell's settings. Unless it is said below, a deep level stays put while those edges move, so its depth changes by that edge's shift.", "With r²SCAN, VASP also relaxed the states that are stable or nearly so in a larger supercell, of 192 atoms whose images lie 13.1 Å apart, and corrected them likewise. That changed their energies by +0.40 eV at +4, +0.25 eV at +3, +0.10 eV at +2, +0.02 eV at +1, −0.01 eV at 0, −0.07 eV at −1 and +0.03 eV at −2. The results include those changes, while the structures and the relaxation that follows a capture are the first cell's. Any other charge takes the change of the nearest one that was repeated. Counting from the valence-band top, the first cell alone gave (+4/+3) at 0.49 eV; (+3/+2) at 1.68 eV; (+2/+1) at 3.64 eV; (+1/0) at 7.66 eV; (0/−2) at 9.15 eV. A still larger cell might move (+4/+3) and (+3/+2) by up to as much again, either way.", "The level (0/−2) takes more than one electron at once (negative U), and there the charge −1 lies 0.25 eV higher.", "At a charge of +4, it has 7 F at 1.87 to 1.93 Å, where Mg had 6 F at 1.99 Å, and lies 0.5 Å off the site, and one F atom has moved 1.1 Å towards the defect's site. At a charge of +3, with one unpaired electron and 86% of the atoms' spin on one W, it has 6 F at 1.86 to 1.93 Å, where Mg had 6 F at 1.99 Å. At a charge of +2, with two unpaired electrons and 92% of the atoms' spin on one W, it has 6 F at 1.96 to 2.01 Å, where Mg had 6 F at 1.99 Å. At a charge of +1, with three unpaired electrons and 93% of the atoms' spin on one W, it has 6 F at 2.06 Å, where Mg had 6 F at 1.99 Å. At a charge of 0, with two unpaired electrons and 94% of the atoms' spin on one W, it has 6 F at 2.09 to 2.18 Å, where Mg had 6 F at 1.99 Å.", "Of that relaxation, 0.66 eV is the correction for the cell's size, mostly for the ions' polarisation beyond it. The motion and its forces are only those within the cell. By the forces that set off that motion, the phonons' mean energy is 73 meV, and so the Huang–Rhys factor is 20. That makes the band 0.78 eV wide at half its height in the cold, and 0.83 eV at 300 K. The two states' parabolas cross 3.3 eV up, which is the classical barrier to capture without light. Any error in HSE06's gap passes into these energies. Stiff modes rule the phonons' mean energy, so the Huang–Rhys factor is a lower bound. This isn't the light of a transition within W's own d or f shells, which wasn't calculated. In our tests of an earlier version of this method in GaN, emission peaks were 0.15 to 0.9 eV too low, or 4 to 26% of its gap.", "At a charge of −2 and −3 at least one starting structure didn't settle, or moved atoms too far out for this cell, and is left out. Where W has a partly filled d or f shell, its levels are less sure, since r²SCAN misplaces such a shell. That near the conduction-band bottom, and at so high a charge, (0/−2) may not lie in the gap at all, given the error of the correction for the cell's size. The search stops at a charge of −3, though the defect may have room for more electrons. So a level may be missing, and the formation energy too high where the Fermi level is high. Runs beyond it were made, but some didn't settle or moved atoms too far out for this cell.", "With the Fermi level at the valence-band top, the formation energy is 33.53 eV at a charge of −3. By these runs that charge is never stable, and in a larger cell the defect may not keep it.", "F₂ is taken as no richer than at 1000 K and 1 bar, and all else is at 0 K. With the Fermi level less than 3.38 eV above the valence-band top its energy is below zero, so it would form until it had pushed the Fermi level back.", "The size correction reaches 6.5 eV in the first supercell, so the energy at a charge of +4, +3 and +2 is less sure. The level (+4/+3) lies inside r²SCAN's own valence band, and would leave the gap if it moved with that edge to HSE06's. By this method, the last hole at a charge of +4 and +3 is bound hardly more deeply, if at all, than one that traps itself in the perfect crystal, which gains 1.42 eV with its self-interaction avoided. So it may belong or pass to the host, and those charges may not be stable. Its structure at a charge of −2 isn't described here, and may differ by bonds that are broken or made. HSE06 often makes so wide a gap too narrow, by a few tenths of an eV or, in the widest, by over 2 eV, so levels may lie further from one edge or both than is given, and one just inside the true gap may be missed. The edges' error also passes into the formation energies of charged states, and of those with a shallow or localised carrier.", "The chemical potentials rest on energies at 0 K in r²SCAN, by our DFT code, of the elements, the host and any competing phases, each relaxed within its symmetry and searched for lower magnetic states in small cells. Those phases were picked from lists of known and predicted crystals by earlier calculations and learned potentials' estimates, so one may have been missed. Unmeasured cells that seem to be only the host with a little of the guest weren't counted.", "The potentials depend on a compound that is made of molecules, and is counted as a solid at 0 K. If it's a gas in a real growth, the defect's cost could differ by an eV or more."], "on HSE06": ["Our DFT code then relaxed the perfect cell and eleven of the defect's structures in HSE06, on the same lattice. The perfect cell's atoms hardly moved. The valence-band top and the gap of 9.47 eV are HSE06's by our DFT code for the crystal's own cell, whose atoms were relaxed likewise, but on a k-mesh and with its symmetry kept. That hardly changed the gap.", "At each structure's end our DFT code searched for a lower electronic state, with the net spin free. The atoms were held in that search, so it can miss a state that is lower only once they have moved. For the states that count it found none more than 0.03 eV lower.", "At a charge of −3 the defect was also relaxed from the structure and spin that it has in DD-RSH-CAM, which gave no clearly lower state that it holds tightly. At a charge of 0 the defect was also relaxed from the structure and spin that it has in DD-RSH-CAM, which gave no clearly lower state that it holds tightly.", "With r²SCAN, VASP also relaxed the states that are stable or nearly so in a larger supercell, of 192 atoms whose images lie 13.1 Å apart, and corrected them likewise. That changed their energies by +0.40 eV at +4, +0.25 eV at +3, +0.10 eV at +2, +0.02 eV at +1, −0.01 eV at 0, −0.07 eV at −1 and +0.03 eV at −2. HSE06 wasn't run in that cell, and its energies at those charges are given the same changes. A still larger cell might move a level by up to as much again, either way. Any other charge takes the change of the nearest one that was repeated.", "As the Fermi level rises through the gap, the defect's charge goes from +4 to +3, then +2, then +1, then 0, then −2. (+4/+3) lies 0.37 eV above the valence-band top and 9.10 eV below the conduction-band bottom. (+3/+2) lies 1.72 eV above the valence-band top and 7.75 eV below the conduction-band bottom. (+2/+1) lies 3.76 eV above the valence-band top and 5.70 eV below the conduction-band bottom. (+1/0) lies 7.81 eV above the valence-band top and 1.66 eV below the conduction-band bottom. (0/−2) lies 9.20 eV above the valence-band top and 0.27 eV below the conduction-band bottom. It takes more than one electron at once (negative U), and there the charge −1 lies 0.45 eV higher.", "Counting from the valence-band top, the study from r²SCAN's energies, in the same gap, has (+4/+3) at 0.34 eV; (+3/+2) at 1.53 eV; (+2/+1) at 3.56 eV; (+1/0) at 7.63 eV; (0/−2) at 9.17 eV.", "At a charge of +4, it has 7 F at 1.86 to 1.90 Å, where Mg had 6 F at 1.99 Å, and lies 0.5 Å off the site, and one F atom has moved 1.1 Å towards the defect's site. At a charge of +3, with one unpaired electron and 79% of the atoms' spin on one W, it has 6 F at 1.85 to 1.92 Å, where Mg had 6 F at 1.99 Å. At a charge of +2, with two unpaired electrons and 81% of the atoms' spin on one W, it has 6 F at 1.94 to 2.00 Å, where Mg had 6 F at 1.99 Å. At a charge of +1, with three unpaired electrons and 83% of the atoms' spin on one W, it has 6 F at 2.05 Å, where Mg had 6 F at 1.99 Å. At a charge of 0, with two unpaired electrons and 84% of the atoms' spin on one W, it has 6 F at 2.08 to 2.17 Å, where Mg had 6 F at 1.99 Å.", "The defect's own relaxation in HSE06 gained 0.05 eV at +4, 0.03 eV at +3, 0.04 eV at +2, 0.01 eV at +1, 0.01 eV at 0, 0.00 eV at −1, 0.01 eV at −2 and 0.01 eV at −3.", "At a charge of +2 the defect can capture an electron from the conduction-band bottom, which frees 5.70 eV. The atoms then move, by 1.5 amu^½ Å in mass-weighted distance, and give 1.63 eV to phonons, so the emission peaks at 4.07 eV. Of that relaxation, 0.66 eV is the correction for the cell's size, mostly for the ions' polarisation beyond it. The motion and its forces are only those within the cell. By the forces that set off that motion, the phonons' mean energy is 74 meV, and so the Huang–Rhys factor is 22. That makes the band 0.82 eV wide at half its height in the cold, and 0.87 eV at 300 K. The two states' parabolas cross 2.5 eV up, which is the classical barrier to capture without light. Any error in HSE06's gap passes into these energies. Stiff modes rule the phonons' mean energy, so the Huang–Rhys factor is a lower bound. This isn't the light of a transition within W's own d or f shells, which wasn't calculated. This hybrid's light, as it's calculated here, wasn't checked against measurement.", "At a charge of −2 and −3 at least one starting structure didn't settle, or moved atoms too far out for this cell, and is left out. Where W has a partly filled d or f shell, its levels are less sure, since its starting structures and spins come from semilocal functionals, and a hybrid too can misplace such a shell. That near the conduction-band bottom, and at so high a charge, (0/−2) may not lie in the gap at all, given the error of the correction for the cell's size. The search stops at a charge of −3, though the defect may have room for more electrons. So a level may be missing where the Fermi level is high. Runs beyond it were made, but some didn't settle or moved atoms too far out for this cell.", "In the study in r²SCAN, the last hole at a charge of +4 and +3 is bound hardly more deeply, if at all, than one that traps itself in the perfect crystal, which gains 1.42 eV with its self-interaction avoided. So it may belong or pass to the host, and those charges may not be stable. HSE06 often makes so wide a gap too narrow, by a few tenths of an eV or, in the widest, by over 2 eV, so levels may lie further from one edge or both than is given, and one just inside the true gap may be missed."], "on DD-RSH-CAM": ["Our DFT code then relaxed the perfect cell and ten of the defect's structures in DD-RSH-CAM, on the same lattice. The perfect cell's atoms moved by up to 0.01 Å, which gained 0.03 eV, and the defect's structures were given the same moves beforehand. The valence-band top and the gap of 14.21 eV are DD-RSH-CAM's by our DFT code for the crystal's own cell, whose atoms were relaxed likewise, but on a k-mesh and with its symmetry kept. That widened the gap by 0.01 eV. DD-RSH-CAM's share of exact exchange falls from 100% at short range to 51% at long range, which is the inverse of the crystal's electronic permittivity, and is half way between at 0.3 Å.", "At each structure's end our DFT code searched for a lower electronic state, with the net spin free. The atoms were held in that search, so it can miss a state that is lower only once they have moved. For the states that count it found none more than 0.03 eV lower.", "At a charge of −1 the defect was also relaxed from the structure and spin that it has in HSE06, which gave no clearly lower state that it holds tightly.", "With r²SCAN, VASP also relaxed the states that are stable or nearly so in a larger supercell, of 192 atoms whose images lie 13.1 Å apart, and corrected them likewise. That changed their energies by +0.40 eV at +4, +0.25 eV at +3, +0.10 eV at +2, +0.02 eV at +1, −0.01 eV at 0, −0.07 eV at −1 and +0.03 eV at −2. DD-RSH-CAM wasn't run in that cell, and its energies at those charges are given the same changes. A still larger cell might move a level by up to as much again, either way. Any other charge takes the change of the nearest one that was repeated.", "As the Fermi level rises through the gap, the defect's charge goes from +4 to +3, then +2, then +1, then 0, then −2. (+4/+3) lies 3.36 eV above the valence-band top and 10.85 eV below the conduction-band bottom. (+3/+2) lies 4.45 eV above the valence-band top and 9.77 eV below the conduction-band bottom. (+2/+1) lies 6.65 eV above the valence-band top and 7.57 eV below the conduction-band bottom. (+1/0) lies 11.16 eV above the valence-band top and 3.05 eV below the conduction-band bottom. (0/−2) lies 12.77 eV above the valence-band top and 1.44 eV below the conduction-band bottom. It takes more than one electron at once (negative U), and there the charge −1 lies 0.66 eV higher.", "Counting from the valence-band top, the study from r²SCAN's energies, in HSE06's gap of 9.5 eV, has (+4/+3) at 0.34 eV; (+3/+2) at 1.53 eV; (+2/+1) at 3.56 eV; (+1/0) at 7.63 eV; (0/−2) at 9.17 eV.", "At a charge of +4, it has 7 F at 1.84 to 1.87 Å, where Mg had 6 F at 1.99 Å, and lies 0.5 Å off the site, and one F atom has moved 1.1 Å towards the defect's site. At a charge of +3, with one unpaired electron and 80% of the atoms' spin on one W, it has 6 F at 1.83 to 1.89 Å, where Mg had 6 F at 1.99 Å. At a charge of +2, with two unpaired electrons and 83% of the atoms' spin on one W, it has 6 F at 1.93 to 1.98 Å, where Mg had 6 F at 1.99 Å. At a charge of +1, with three unpaired electrons and 84% of the atoms' spin on one W, it has 6 F at 2.04 Å, where Mg had 6 F at 1.99 Å. At a charge of 0, with four unpaired electrons and 84% of the atoms' spin on one W, it has 6 F at 2.07 to 2.52 Å, where Mg had 6 F at 1.99 Å.", "The defect's own relaxation in DD-RSH-CAM gained 0.35 eV at +4, 0.18 eV at +3, 0.12 eV at +2, 0.02 eV at +1, 0.01 eV at 0, 0.11 eV at −1, 0.10 eV at −2 and 0.12 eV at −3.", "At a charge of +2 the defect can capture an electron from the conduction-band bottom, which frees 7.57 eV. The atoms then move, by 1.6 amu^½ Å in mass-weighted distance, and give 1.83 eV to phonons, so the emission peaks at 5.74 eV. Of that relaxation, 0.68 eV is the correction for the cell's size, mostly for the ions' polarisation beyond it. The motion and its forces are only those within the cell. By the forces that set off that motion, the phonons' mean energy is 76 meV, and so the Huang–Rhys factor is 24. That makes the band 0.88 eV wide at half its height in the cold, and 0.93 eV at 300 K. The two states' parabolas cross 4.5 eV up, which is the classical barrier to capture without light. Any error in DD-RSH-CAM's gap passes into these energies. Stiff modes rule the phonons' mean energy, so the Huang–Rhys factor is a lower bound. This isn't the light of a transition within W's own d or f shells, which wasn't calculated. This hybrid's light, as it's calculated here, wasn't checked against measurement.", "At a charge of −2 and −3 at least one starting structure didn't settle, or moved atoms too far out for this cell, and is left out. Where W has a partly filled d or f shell, its levels are less sure, since its starting structures and spins come from semilocal functionals, and a hybrid too can misplace such a shell. The search stops at a charge of −3, though the defect may have room for more electrons. So a level may be missing where the Fermi level is high. Runs beyond it were made, but some didn't settle or moved atoms too far out for this cell.", "In the study in r²SCAN, the last hole at a charge of +4 and +3 is bound hardly more deeply, if at all, than one that traps itself in the perfect crystal, which gains 1.42 eV with its self-interaction avoided. So it may belong or pass to the host, and those charges may not be stable. In our tests on seven alkali halides, DD-RSH-CAM's gap was within 0.45 eV of the measured one in five, and 0.8 and 1.3 eV too wide in the two fluorides. So this gap may be too wide, and levels may lie nearer one edge or both than is given."]}, "run_times": ["HSE06 single point, with a search for lower states, in our DFT code, 2 runs (78 atoms): 225 to 427 s each on 8 vCPUs (AMD EPYC, Intel Xeon).", "HSE06 relaxation, with a search for lower states, in our DFT code, 12 runs (78 atoms): 119 to 3,302 s each on 8 vCPUs (AMD EPYC, Intel Xeon).", "HSE06 band edges of the host in our DFT code (6 atoms): 5 s on 16 vCPUs (AMD EPYC).", "HSE06 relaxation of the host's own cell in our DFT code (6 atoms): 10 s on 8 vCPUs (AMD EPYC).", "HSE06 band edges of the host in our DFT code (6 atoms): 11 s on 8 vCPUs (AMD EPYC).", "DD-RSH-CAM single point, with a search for lower states, in our DFT code, 2 runs (78 atoms): 441 to 546 s each on 8 vCPUs (AMD EPYC).", "DD-RSH-CAM relaxation, with a search for lower states, in our DFT code, 11 runs (78 atoms): 270 to 6,003 s each on 8 vCPUs (AMD EPYC, Intel Xeon).", "DD-RSH-CAM band edges of the host in our DFT code (6 atoms): 10 s on 16 vCPUs (AMD EPYC).", "DD-RSH-CAM relaxation of the host's own cell in our DFT code (6 atoms): 80 s on 8 vCPUs (Intel Xeon).", "DD-RSH-CAM band edges of the host in our DFT code (6 atoms): 14 s on 8 vCPUs (AMD EPYC).", "HSE06 single point of a reference in our DFT code, 2 runs (1 to 2 atoms): 19 to 24 s each on 8 vCPUs (AMD EPYC).", "r²SCAN single point, with a search for lower states, in our DFT code, 7 runs (78 atoms): 30 to 226 s each on 8 vCPUs (AMD EPYC, Intel Xeon).", "r²SCAN single point of a reference in our DFT code, 2 runs (1 to 2 atoms): 4 to 5 s each on 8 vCPUs (AMD EPYC).", "G₀W₀ of the host in our DFT code (6 atoms): 6 s on 16 vCPUs (AMD EPYC).", "G₀W₀ of a doped supercell in our DFT code (78 atoms): 123 s on 16 vCPUs (Intel Xeon)."]}